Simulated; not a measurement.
{"formula": "HfNbZn4", "space_group": "F-43m", "property": "orbital make-up of the electronic states", "method": {"name": "r²SCAN, with Löwdin's projections of the states", "program": "our DFT code", "known_error": "In our tests on 61 crystals, our DFT code and VASP agreed within 0.05 eV on a centre and 1 point on a share nine times in ten, but another choice of orbitals often changes a share by 10 to 60% of itself, and typically moves a centre by 0.1 eV, or by 0.3 for an early metal's d and 0.7 for a metal's p."}, "notes": ["Our DFT code projects the states on free atoms' orbitals, made orthogonal by Löwdin's method, and our own script averages over energy, so counts and shares are approximate.", "A shell's centre is the mean energy of the middle 80% of its filled states, over all its element's atoms, and its marks are the means around their 10% and 90% points. Its count includes its share of the bonds, so a formally empty shell has one too.", "In our tests against measurement (in arXiv:1505.05245 and arXiv:2007.11150), r²SCAN put the d states of Zn and Cd 1.6 to 3.2 eV too high.", "Energies are from the Fermi level, and states are counted down to −17 eV. A shell may have gaps between its marks, so its centre is a mean and needn't be a level. Weight in a distant band can pull a mark far out, and the centre too.", "Densities of states are of both spins, and are converged to about 5%, except beside narrow peaks and in dips. Those at the Fermi level are averaged over about 0.1 eV, so beside a steep edge they take in its tail.", "The rest of the states lies in shells that aren't named, such as most elements' outer s, or in no orbital, as between the atoms. Most metals' empty p shells aren't projected on, so their neighbours' counts and shares take in part of that weight.", "These states are calculated without spin–orbit coupling, which would split Hf 5d.", "The remaining notes are on the crystal's structure and ground state.", "r²SCAN can give a metal moments that are too large, or that the real one lacks, and can choose the wrong order."], "caution": "The crystal's structure or ground state is in some doubt; see the notes after the results.", "values": {"filled_shells": {"Hf 5d": {"electrons_per_atom": 3.6, "centre_eV": -1.87, "lower_mark_eV": -6.1, "upper_mark_eV": -0.4}, "Nb 4d": {"electrons_per_atom": 4.8, "centre_eV": -1.62, "lower_mark_eV": -5.1, "upper_mark_eV": -0.4}, "Zn 3d": {"electrons_per_atom": 9.9, "centre_eV": -7.46, "lower_mark_eV": -8.1, "upper_mark_eV": -6.9}}, "states_at_the_fermi_level_per_eV_per_atom": 0.51, "mean_states_per_eV_per_atom_in_ranges_from_the_fermi_level": {"−1.5 to 0 eV": 0.69, "−0.3 to 0 eV": 0.41, "0 to 0.3 eV": 0.52, "0 to 1.5 eV": 0.36}, "shares_at_the_fermi_level_percent": {"Nb 4d": 43, "Hf 5d": 26, "Zn 3d": 2, "the rest": 29}, "states_at_the_fermi_level_per_eV_per_atom_of_its_element": {"Hf 5d": 0.79, "Nb 4d": 1.33, "Zn 3d": 0.015}}, "structure": {"cell": {"a": 7.184}, "sites": [["Hf", "4a", 0, 0, 0], ["Nb", "4c", 0.25, 0.25, 0.25], ["Zn", "16e", 0.6246, 0.6246, 0.6246]], "relaxed_in": "r²SCAN", "starting_structure": "a calculated one from the Alexandria database"}, "ground_state": {"method": "r²SCAN", "program": "our DFT code", "energy_above_hull_meV_per_atom": 13, "magnetic_order": "antiferromagnetic"}, "notes_on_the_results": {"notes": ["Within 1.5 eV of the Fermi level the density of states, per eV and atom and averaged over about 0.1 eV, is highest (0.90) at −1.15 eV. It stays above half of that from −2.08 to −0.28 eV, which reaches beyond those 1.5 eV. Within 1.5 eV of the Fermi level it is lowest (0.056) at +1.30 eV.", "The remaining notes are on the crystal's structure and ground state.", "In its magnetic order, a distortion strains the crystal by up to 0.9% and shifts atoms by up to 0.02 Å, which is averaged out in the structure that is given."]}, "run_times": {"this_property": ["Our DFT code, r²SCAN single point with density of states (12 atoms, 8×8×8 k-mesh, 15×15×15 k-mesh for the density of states, spin-polarised): 83 s on 16 vCPUs (AMD EPYC)."]}}